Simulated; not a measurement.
{"material": "amorphous SiO₂/largely crystalline HfO₂ with an oxide layer of 50% Be and 50% V, at 10.9×10¹⁴ cations/cm²", "family": "thinner and thicker dipole layers between amorphous silica and largely crystalline hafnia", "design": {"dopant": "V", "codopant": "Be", "share": 50, "cations": 12}, "added_cations_1e14_per_cm2": {"Be": 5.44, "V": 5.44}, "method": "Learned potentials made this structure. NEP89 quenched the two films, and PET-MAD relaxed them, and then, with every mass set to 25 u, melted the middle of the stack at 5000 K, held it at 3200 K for 4.5 ps, cooled it to 1400 K in 9 ps and then to 100 K, and relaxed it. r²SCAN at 500 eV (PAW, Γ point, dipole correction) then relaxed it for up to 12 steps, towards 0.12 eV/Å. Atoms tagged 0 stayed where the potentials put them, and those tagged 2 moved as one body. The undoped stacks' and crystalline oxides' values were calculated beforehand in the DFT code, with the same PAW files. A threshold shift is the vacuum step of a blank, which is the same stack with a layer of HfO₂, less this stack's. The blank's layer has as many cations as this one. What HSE06 adds to the blank is taken from a blank with eight. No cell was tested for whether bonds still join the silica to the hafnia.", "check_against_measurements": "At this dose the method failed its check. With La, Al and Y, mean shifts from the blank were 0.37 V off, where predicting no shift gives 0.29, though the three came out in the measured order. From the stack with no layer, which wasn't the check's zero, they were 0.20 V off. The measured values were interpolated or scaled from other doses, and the other elements and quantities are unchecked at this one. No measured shift was compared for Be. No measured shift was compared for V.", "limits": "There is no silicon channel, gate metal or fixed charge, and the layer was put at the interface by hand. The potentials have no explicit long-range electrostatics. PET-MAD's energies favour large dipoles more than r²SCAN's do, so it probably exaggerates differences between layers. The slab's free faces can set its gap. The melt's height is fixed by an assumed volume for each oxide, which the added thickness mostly repeats.", "note": "This is one small glass. Its step scatters from glass to glass by 0.6 to 1.2 V, depending on the layer, so only the mean of many is a prediction. A state's shares are as the DFT code divides it among the atoms, and another division would give other shares.", "zero_of_the_shifts": "The blank only adds HfO₂ to HfO₂, which should shift nothing, yet its vacuum step lies 0.41 ± 0.05 V from that of the stack with no layer, for an unknown cause. So the zero of these shifts is unsure by about that much, and those from the blank were mostly more negative than the measured ones. This layer's mean shift is negative from the blank and positive from the stack with no layer, so the calculation doesn't show which way it moves a threshold.", "threshold_shift_of_all_cells_V": {"mean": -0.042, "standard_error": 0.078, "cells": 124, "mean_from_the_stack_with_no_layer": 0.357}, "r2SCAN": {"vacuum_step_hafnia_less_silica_eV": -0.932, "slab_gap_eV": 2.384, "highest_filled_state_shares": {"O": 0.95, "Si": 0.0, "Hf": 0.03, "V": 0.01, "Be": 0.0}, "lowest_empty_state_shares": {"O": 0.26, "Si": 0.01, "Hf": 0.01, "V": 0.7, "Be": 0.02}, "threshold_shift_V": -0.137, "largest_force_left_eV_per_angstrom": 0.079, "dopants": {"Be": {"effective_coordination_number": 3.19, "oxygen_bond_angstrom": 1.587, "share_of_its_oxygens_on_Si": 0.24, "share_of_its_oxygens_on_Hf": 0.59}, "V": {"effective_coordination_number": 4.02, "oxygen_bond_angstrom": 1.736, "share_of_its_oxygens_on_Si": 0.04, "share_of_its_oxygens_on_Hf": 0.73}}, "Si_O_Si_bridges": 46, "oxygens_on_one_Si": 4, "O_O_bonds": 0}, "HSE06_on_that_structure": {"vacuum_step_hafnia_less_silica_eV": -1.038, "slab_gap_eV": 3.587}, "structure_from_the_learned_potentials": {"cell_angstrom": [10.5, 10.5, 30.0], "elements": "O O Si O Si O Si O O O O Si O Si O O Si O O O O O O Si O O O O Si O O O Si Si Si O O Si O O Si O Si O O Si Si O O Si O Si Si O Si Si O O O O O O O O O O O Si O O Si Si O O Hf Hf O O O Hf Hf O O O O Hf Hf O Hf O Hf Hf O O O O O O O Hf Hf O O O O O O O O O Hf Hf O O O Hf Hf O O Hf O Hf O O O O Hf O Hf Hf O Hf Hf O O O O O Hf O Hf O O O O V Be O V O O V O V O O Be O Be Be O Be O O O O O O Be O V V O O O O O", "tags": "000011001110110101010000001100001000010110110011101011110100011001001010111221221112122122212111212211112111122112121222212221112221122212121221111111111111111111111111111111111", "positions_angstrom": [[2.664, 7.051, 7.49], [5.564, 3.476, 7.961], [6.219, 0.589, 6.991], [2.446, 10.055, 8.901], [4.101, 4.069, 11.773], [8.057, 10.259, 10.238], [6.163, 3.412, 6.46], [1.375, 8.033, 5.457], [4.728, 7.902, 13.976], [6.724, 6.524, 10.088], [9.01, 8.919, 12.306], [8.824, 4.387, 7.278], [3.252, 4.065, 17.215], [5.913, 1.529, 12.267], [7.292, 1.156, 8.103], [0.702, 5.366, 10.788], [5.41, 6.345, 5.967], [4.109, 7.085, 9.83], [6.736, 7.254, 5.658], [0.124, 9.827, 10.231], [0.376, 8.959, 7.708], [8.032, 5.595, 7.958], [9.531, 3.603, 8.519], [0.558, 3.048, 8.541], [3.46, 4.846, 8.539], [6.916, 9.828, 6.256], [4.886, 2.909, 12.768], [5.987, 1.292, 10.643], [0.179, 8.973, 6.11], [4.008, 6.889, 5.273], [3.392, 2.081, 8.561], [5.607, 4.732, 5.643], [0.947, 3.883, 11.345], [7.649, 8.38, 6.448], [3.836, 6.4, 8.416], [9.908, 4.815, 6.138], [5.872, 1.86, 5.994], [9.343, 10.026, 11.22], [5.21, 6.528, 7.565], [1.366, 7.678, 9.716], [8.877, 2.26, 11.876], [7.77, 8.082, 8.059], [5.335, 6.838, 10.865], [9.307, 6.97, 9.985], [9.162, 8.438, 5.811], [3.307, 0.58, 7.939], [7.962, 6.806, 9.053], [9.686, 0.889, 12.052], [10.058, 3.411, 12.127], [0.934, 4.253, 6.032], [2.474, 3.952, 12.054], [4.21, 3.451, 8.825], [7.383, 1.147, 9.747], [5.275, 0.11, 12.867], [1.1, 9.177, 9.126], [4.626, 9.064, 12.734], [0.987, 2.714, 5.411], [4.543, 3.462, 10.378], [1.383, 4.032, 7.562], [1.86, 5.415, 5.399], [4.829, 0.07, 7.687], [1.115, 2.92, 10.045], [8.316, 2.354, 10.341], [2.594, 0.757, 6.484], [7.766, 3.491, 6.479], [7.413, 2.08, 12.721], [0.278, 0.039, 5.603], [2.464, 6.873, 5.87], [4.776, 5.572, 11.807], [0.528, 1.597, 7.792], [0.3, 6.911, 10.653], [1.073, 1.298, 6.262], [0.673, 3.495, 17.609], [7.642, 0.174, 20.352], [9.007, 5.052, 20.591], [2.498, 8.722, 24.306], [1.028, 8.725, 22.913], [2.377, 0.204, 20.405], [8.999, 8.733, 22.706], [2.5, 1.72, 24.306], [8.874, 9.013, 20.564], [2.766, 1.968, 18.492], [8.054, 2.38, 18.688], [1.353, 10.473, 24.727], [8.665, 6.84, 16.54], [2.499, 5.218, 24.304], [10.416, 3.471, 23.191], [2.547, 3.5, 20.325], [7.753, 5.224, 24.291], [3.797, 6.971, 24.676], [5.162, 6.972, 23.201], [3.709, 1.772, 20.55], [3.796, 10.471, 24.681], [9.914, 8.708, 18.856], [5.011, 6.684, 21.146], [7.21, 5.429, 19.64], [8.999, 1.722, 22.709], [3.969, 2.342, 15.239], [1.031, 5.221, 22.908], [5.16, 10.472, 23.203], [3.432, 5.388, 20.664], [10.129, 0.009, 21.124], [2.204, 8.711, 18.774], [6.24, 1.217, 16.373], [3.745, 8.726, 22.72], [3.724, 6.974, 16.349], [6.018, 7.172, 17.859], [7.747, 3.34, 20.909], [10.398, 1.405, 18.822], [6.275, 8.724, 22.907], [5.163, 3.471, 23.2], [0.788, 7.122, 19.245], [10.229, 3.485, 21.012], [6.277, 1.72, 22.914], [4.951, 3.504, 21.085], [10.418, 6.973, 23.189], [3.281, 8.909, 20.693], [9.05, 6.976, 24.659], [6.606, 10.47, 24.725], [7.752, 8.724, 24.292], [9.003, 5.224, 22.706], [4.444, 1.956, 17.038], [1.352, 3.472, 24.727], [9.048, 10.475, 24.669], [3.749, 1.719, 22.72], [0.649, 7.053, 17.172], [1.62, 0.182, 18.345], [9.327, 1.656, 16.245], [7.754, 1.721, 24.296], [10.414, 10.475, 23.193], [3.797, 3.468, 24.676], [4.338, 8.645, 17.508], [9.076, 1.736, 20.494], [6.277, 5.224, 22.906], [6.608, 3.476, 24.722], [1.355, 6.97, 24.722], [4.742, 5.253, 19.105], [9.047, 3.474, 24.662], [9.98, 8.655, 16.585], [3.749, 5.218, 22.72], [6.313, 3.538, 19.499], [1.031, 1.724, 22.911], [6.608, 6.974, 24.72], [6.071, 9.892, 18.371], [9.976, 7.012, 20.998], [6.683, 10.145, 16.775], [0.765, 6.728, 14.842], [0.79, 10.079, 16.699], [3.825, 6.614, 14.708], [4.909, 10.421, 21.027], [8.839, 4.143, 16.925], [9.737, 5.63, 16.823], [2.047, 5.452, 19.017], [9.43, 2.525, 17.542], [0.138, 5.436, 15.348], [4.294, 4.981, 14.432], [4.395, 3.395, 14.333], [10.402, 8.034, 14.626], [9.999, 8.203, 13.153], [2.021, 7.922, 12.789], [5.329, 1.671, 19.297], [4.61, 4.678, 17.69], [2.205, 6.906, 14.053], [5.663, 3.6, 17.498], [8.294, 9.703, 16.483], [9.889, 5.608, 18.841], [5.519, 8.24, 11.646], [4.57, 8.202, 19.419], [6.09, 0.215, 19.831], [5.604, 9.135, 15.965], [2.071, 3.771, 18.438], [6.07, 6.887, 19.502], [2.265, 7.114, 20.855], [3.044, 8.991, 12.457], [0.597, 7.535, 12.162], [7.212, 7.922, 20.194], [3.552, 10.491, 17.326]]}, "structure_after_r2SCAN": {"cell_angstrom": [10.5, 10.5, 30.0], "elements": "O O Si O Si O Si O O O O Si O Si O O Si O O O O O O Si O O O O Si O O O Si Si Si O O Si O O Si O Si O O Si Si O O Si O Si Si O Si Si O O O O O O O O O O O Si O O Si Si O O Hf Hf O O O Hf Hf O O O O Hf Hf O Hf O Hf Hf O O O O O O O Hf Hf O O O O O O O O O Hf Hf O O O Hf Hf O O Hf O Hf O O O O Hf O Hf Hf O Hf Hf O O O O O Hf O Hf O O O O V Be O V O O V O V O O Be O Be Be O Be O O O O O O Be O V V O O O O O", "tags": "000011001110110101010000001100001000010110110011101011110100011001001010111221221112122122212111212211112111122112121222212221112221122212121221111111111111111111111111111111111", "positions_angstrom": [[2.664, 7.051, 7.49], [5.564, 3.476, 7.961], [6.219, 0.589, 6.991], [2.446, 10.055, 8.901], [4.13, 4.136, 11.742], [8.066, 10.231, 10.288], [6.163, 3.412, 6.46], [1.375, 8.033, 5.457], [5.008, 8.071, 13.94], [6.747, 6.537, 10.076], [9.158, 8.849, 12.325], [8.824, 4.387, 7.278], [3.861, 4.334, 17.125], [5.972, 1.625, 12.23], [7.292, 1.156, 8.103], [0.699, 5.354, 10.755], [5.41, 6.345, 5.967], [4.116, 7.123, 9.805], [6.736, 7.254, 5.658], [0.134, 9.859, 10.224], [0.376, 8.959, 7.708], [8.032, 5.595, 7.958], [9.531, 3.603, 8.519], [0.558, 3.048, 8.541], [3.46, 4.846, 8.539], [6.916, 9.828, 6.256], [4.984, 3.021, 12.715], [6.047, 1.371, 10.61], [0.179, 8.973, 6.11], [4.008, 6.889, 5.273], [3.392, 2.081, 8.561], [5.607, 4.732, 5.643], [0.985, 3.892, 11.339], [7.649, 8.38, 6.448], [3.836, 6.4, 8.416], [9.908, 4.815, 6.138], [5.872, 1.86, 5.994], [9.375, 9.998, 11.253], [5.21, 6.528, 7.565], [1.374, 7.692, 9.714], [8.942, 2.25, 11.877], [7.77, 8.082, 8.059], [5.356, 6.901, 10.826], [9.339, 6.983, 9.996], [9.162, 8.438, 5.811], [3.307, 0.58, 7.939], [7.995, 6.812, 9.057], [9.689, 0.853, 12.107], [10.122, 3.389, 12.135], [0.934, 4.253, 6.032], [2.512, 3.992, 12.033], [4.21, 3.451, 8.825], [7.439, 1.13, 9.745], [5.339, 0.211, 12.819], [1.099, 9.183, 9.127], [4.728, 9.159, 12.679], [0.987, 2.714, 5.411], [4.556, 3.487, 10.366], [1.383, 4.032, 7.562], [1.86, 5.415, 5.399], [4.829, 0.07, 7.687], [1.136, 2.927, 10.037], [8.431, 2.295, 10.323], [2.594, 0.757, 6.484], [7.766, 3.491, 6.479], [7.469, 2.156, 12.695], [0.278, 0.039, 5.603], [2.464, 6.873, 5.87], [4.786, 5.643, 11.767], [0.528, 1.597, 7.792], [0.343, 6.914, 10.68], [1.073, 1.298, 6.262], [1.243, 3.803, 17.525], [8.28, 0.414, 20.242], [9.639, 5.321, 20.486], [3.161, 8.993, 24.179], [1.69, 8.996, 22.786], [3.034, 0.442, 20.284], [9.661, 9.004, 22.578], [3.163, 1.991, 24.178], [9.521, 9.262, 20.455], [3.35, 2.23, 18.383], [8.65, 2.554, 18.582], [2.015, 10.744, 24.6], [9.169, 7.158, 16.628], [3.162, 5.489, 24.176], [11.078, 3.742, 23.063], [3.184, 3.77, 20.2], [8.415, 5.495, 24.163], [4.46, 7.242, 24.549], [5.825, 7.244, 23.073], [4.344, 2.032, 20.435], [4.458, 10.742, 24.554], [10.554, 8.959, 18.718], [5.65, 6.976, 21.014], [7.846, 5.685, 19.519], [9.662, 1.994, 22.581], [4.398, 2.507, 15.207], [1.693, 5.492, 22.78], [5.822, 10.743, 23.076], [4.082, 5.652, 20.54], [10.778, 0.267, 20.985], [2.841, 8.942, 18.631], [6.791, 1.474, 16.179], [4.407, 8.997, 22.593], [4.238, 7.155, 16.355], [6.64, 7.431, 17.715], [8.392, 3.608, 20.782], [11.019, 1.674, 18.695], [6.937, 8.994, 22.78], [5.826, 3.742, 23.073], [1.449, 7.382, 19.095], [10.868, 3.762, 20.869], [6.939, 1.992, 22.786], [5.594, 3.773, 20.949], [11.08, 7.244, 23.062], [3.948, 9.156, 20.577], [9.712, 7.247, 24.531], [7.269, 10.741, 24.598], [8.414, 8.995, 24.165], [9.665, 5.495, 22.578], [5.04, 2.205, 16.96], [2.015, 3.744, 24.6], [9.71, 10.746, 24.541], [4.411, 1.99, 22.592], [1.256, 7.319, 16.897], [2.249, 0.415, 18.225], [9.962, 1.962, 16.123], [8.416, 1.992, 24.169], [11.077, 10.746, 23.066], [4.459, 3.739, 24.549], [4.934, 8.878, 17.374], [9.714, 1.986, 20.375], [6.939, 5.495, 22.779], [7.27, 3.747, 24.594], [2.017, 7.241, 24.594], [5.381, 5.538, 18.972], [9.71, 3.745, 24.534], [10.498, 8.984, 16.519], [4.411, 5.489, 22.593], [6.967, 3.788, 19.363], [1.693, 1.994, 22.784], [7.271, 7.245, 24.593], [6.73, 10.174, 18.204], [10.648, 7.29, 20.862], [7.242, 10.408, 16.578], [1.212, 7.008, 15.183], [1.374, 10.347, 16.596], [4.183, 6.766, 14.719], [5.568, 10.682, 20.902], [9.3, 4.385, 16.959], [10.18, 5.868, 16.807], [2.676, 5.718, 18.9], [10.04, 2.778, 17.456], [0.465, 5.64, 15.302], [4.65, 5.142, 14.412], [4.712, 3.576, 14.282], [10.837, 8.274, 14.598], [10.225, 8.224, 13.186], [2.146, 7.962, 12.882], [5.949, 1.921, 19.172], [5.236, 4.936, 17.571], [2.546, 7.032, 14.172], [6.275, 3.85, 17.373], [8.856, 10.041, 16.214], [10.538, 5.897, 18.732], [5.559, 8.333, 11.541], [5.234, 8.49, 19.28], [6.738, 0.466, 19.702], [6.15, 9.366, 15.808], [2.679, 4.027, 18.331], [6.704, 7.146, 19.354], [2.909, 7.378, 20.723], [3.142, 9.034, 12.476], [0.758, 7.486, 12.19], [7.872, 8.175, 20.032], [4.161, 10.734, 17.253]]}, "run_times": ["melt and quench of 2 cells with the learned potential PET-MAD, 64 runs (177 atoms): 2,160 to 5,797 s each on 4 vCPUs (AMD EPYC, Intel Xeon).", "r²SCAN relaxation, 128 runs (177 atoms): 133 to 955 s each on 16 vCPUs (AMD EPYC, Intel Xeon).", "HSE06 single point, 4 runs (177 atoms): 702 to 1,275 s each on 16 vCPUs (AMD EPYC, Intel Xeon)."]}